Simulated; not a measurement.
{"formula": "Tb3AlC", "space_group": "Pm-3m", "property": "electric field gradients and quadrupole couplings", "method": {"name": "r²SCAN", "program": "our DFT code", "known_error": "In our tests on 74 crystals, 83 quadrupole couplings of various elements lay typically 10% from the measured ones, and within 25% four times in five, though small ones can be far off."}, "notes": ["The gradients are for atoms at rest. Vzz is the tensor's principal value of largest size.", "In our tests on five metals of lanthanides with 4f in the core, each relaxed in both codes, our DFT code's and VASP's gradients at atoms other than the lanthanide and Pt differed by up to a quarter, and small ones and their asymmetries by more.", "The remaining notes are on the crystal's structure and ground state.", "Tb is calculated as trivalent, with its 4f electrons held in the core, so their moment and levels are left out. Its PAW file is pslibrary's, regenerated with an added f projector that was set by agreement with VASP."], "caution": "The crystal's structure or ground state is in some doubt; see the notes after the results.", "values": {"sites": {"Tb": {"Vzz_1e21_V_per_m2": null}, "Al": {"Vzz_1e21_V_per_m2": 0.0}, "C": {"Vzz_1e21_V_per_m2": 0.0}}}, "structure": {"cell": {"a": 4.905}, "sites": [["Tb", "3c", 0, 0.5, 0.5], ["Al", "1a", 0, 0, 0], ["C", "1b", 0.5, 0.5, 0.5]], "relaxed_in": "r²SCAN", "starting_structure": "a calculated one from the Materials Project"}, "ground_state": {"method": "r²SCAN", "program": "our DFT code", "energy_above_hull_meV_per_atom": 0, "magnetic_order_without_4f_moments": "none"}, "notes_on_the_results": {"notes": ["In 10²¹ V/m², Vzz comes out as −45.5 (asymmetry 0.00) at Tb. That isn't given as a value, since the 4f electrons are frozen as a round shell, which leaves out their own gradient.", "The remaining notes are on the crystal's structure and ground state.", "Learned potentials relaxed some other structures of this formula and put them higher, and DFT didn't calculate them, so one may still be lower.", "The ground state's bands, in r²SCAN, touch or overlap only slightly, and that functional can close a real gap."]}, "run_times": {"this_property": ["Our DFT code, r²SCAN single point with electric field gradients, 2 runs (5 atoms): 5 s (1,458 k-points) and 7 s (3,456 k-points) on 4 vCPUs (AMD EPYC)."]}}